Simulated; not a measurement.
{"formula": "Er3FeGe3", "space_group": "Cmcm", "property": "magnetic ground state among collinear orders", "method": {"name": "r²SCAN", "program": "our DFT code", "known_error": "On metals of V to Ni other than oxides and halides in our tests, it told rightly whether a magnet has a net moment or is an antiferromagnet in 82 of 96, made strong magnets' net moments 14% too large on average, and gave moments to 13 of 22 that have no magnetic order. Its competing phases and elements may have used one too. Put on one zero, their energies agreed within 0.13 meV per atom in nine of ten, but about one magnetic run in fifty ended in another state."}, "notes": ["The moments are spins alone, and a site's is that within a sphere whose radius is about 0.4 of its atom's shortest bond.", "A label such as Er1 counts that element's sites, in the structure's order.", "The polarisation is averaged over about 0.1 eV.", "Moments that are too large can reverse the polarisation's sign, as they do in iron.", "A real form can lie above another if it is made at high pressure or temperature. DFT can also misrank two forms, as r²SCAN puts rutile above anatase, and hcp Co above bcc.", "Er is calculated as trivalent, with its 4f electrons held in the core, so their moment and levels are left out. Its PAW file is pslibrary's, regenerated with an added f projector that was set by agreement with VASP.", "r²SCAN puts the magnetic metals Cr, Fe and Co too low in energy beside many of their compounds, so one that has been made can seem unstable, most of all where that element is among its competing phases.", "In our tests r²SCAN made most magnetic metals' net moments too large, a few by over half. A weak moment can be several times too large, and even a large one may not be real."], "caution": "Some of these results are doubtful; see the notes after them.", "structure": {"cell": {"a": 4.082, "b": 10.41, "c": 13.449}, "sites": [["Er", "4c", 0, 0.0073, 0.25], ["Er", "8f", 0, 0.2876, 0.1016], ["Fe", "4a", 0, 0, 0], ["Ge", "4c", 0, 0.7291, 0.25], ["Ge", "8f", 0, 0.4257, 0.5923]], "relaxed_in": "r²SCAN", "starting_structure": "a calculated one from the Materials Project"}, "values": {"magnetic_order_without_4f_moments": "ferromagnetic", "kind_of_order_is_decided_in_this_method": false, "net_moment_without_4f_moments_μB_per_formula_unit": 2.55, "magnetisation_without_4f_moments_T": 0.21, "site_moments_without_4f_moments_μB": {"Er1": 0.06, "Er2": -0.04, "Fe": 2.69}, "spin_polarisation_at_fermi_level_percent_without_4f_moments": 31, "list_of_orders": [{"order": "parallel spins", "energy_meV_per_magnetic_atom": 0}, {"order": "spins opposed in all of the Fe–Fe pairs at 4.08 Å, half at 5.59 Å and half at 6.72 Å", "energy_meV_per_magnetic_atom": 6.3}, {"order": "spins opposed in all of the Fe–Fe pairs at 4.08 Å, half at 5.59 Å and none at 6.72 Å", "energy_meV_per_magnetic_atom": 8.3}, {"order": "spins opposed in all of the Fe–Fe pairs at 4.08 Å, half at 5.59 Å and all at 6.72 Å", "energy_meV_per_magnetic_atom": 8.7}]}, "ground_state": {"method": "r²SCAN", "program": "our DFT code", "energy_above_hull_meV_per_atom": 89}, "notes_on_the_results": {"notes": ["By their coarse meshes of k-points, the list's energies can be several meV off.", "Another structure of this formula, one built by analogy with a form of Er₃FeSi₃, in space group C2/m, lies 63 meV per atom below the crystal.", "The magnetic order is undecided, since the lowest states are too close to rank with confidence. One of them has opposed spins and no net moment, and the values are for another.", "This is the lowest state found from 11 collinear starts. The list's distances and energies, per Fe, are from rougher runs with fewer k-points, on the structure relaxed from parallel spins. With the two compared states relaxed and with the full k-points, the best other state lies 0.2 meV per Fe higher. The list leaves out further states, from +10.4 up."]}}